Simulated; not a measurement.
{"formula": "MoMnIrSi", "space_group": "F-43m", "property": "Bader charges", "method": {"name": "r²SCAN, with Bader's analysis of the density", "program": "our DFT code", "known_error": "In our tests on over 100 crystals, our DFT code's and VASP's mean charges of an element differed by 0.01 e in the median, and by about 0.3 e at most, in perchlorates, where our DFT code's match a calculation with all the electrons."}, "notes": ["A Bader charge is not an oxidation state: in a salt it's usually smaller, and in an alloy it also counts how the atoms share the space.", "Our own script averages the atoms' charges, and gives any maximum of the density on a bond between two like atoms of a non-metal or metalloid to those atoms.", "Electrons between the atoms, as in an electride, count as an atom's unless the density has a maximum there.", "The values leave out spin–orbit coupling.", "The remaining notes are on the crystal's structure and ground state.", "r²SCAN can give a metal moments that are too large, or that the real one lacks, and can choose the wrong order."], "values": {"mean_charges_e": {"Mo": 0.31, "Mn": 0.68, "Ir": -1.35, "Si": 0.36}, "mean_basin_volumes_Å3": {"Mo": 14.1, "Mn": 9.6, "Ir": 18.6, "Si": 11.3}}, "structure": {"cell": {"a": 5.986}, "sites": [["Mo", "4a", 0, 0, 0], ["Mn", "4c", 0.25, 0.25, 0.25], ["Ir", "4b", 0.5, 0.5, 0.5], ["Si", "4d", 0.75, 0.75, 0.75]], "relaxed_in": "r²SCAN", "starting_structure": "a calculated one from the Alexandria database"}, "ground_state": {"method": "r²SCAN", "program": "our DFT code", "energy_above_hull_meV_per_atom": 96, "magnetic_order": "ferrimagnetic"}, "run_times": {"this_property": ["Our DFT code, r²SCAN single point with Bader charges (4 atoms, 16×16×16 k-mesh, spin-polarised): 57 s on 4 vCPUs (Intel Xeon)."]}}